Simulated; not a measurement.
{"formula": "BaRu2O6", "space_group": "P-31m", "property": "electronic permittivity and Born charges", "method": {"name": "HSE06 perturbation theory, with the ions held, on the structure from r²SCAN, in its magnetic order and averaged over that order's domains", "program": "dft", "known_error": "In our tests of HSE06 on 15 magnetic insulators, beside four in which it gave no value or didn't finish, the electronic permittivity was typically 6% from the measured one, and no crystal's mean error was much over 10%, except in two compounds of Eu, whose values were 20 and 51% too high, but no tested crystal had a moment on a 4d or 5d metal."}, "notes": ["The indices and the reflectance, at normal incidence, hold well below the gap and above the vibrations, and the polarisability is by Clausius and Mossotti's relation. A single permittivity is a mean over directions, and the single index and the reflectance follow from the mean electronic permittivity. The principal indices are listed lowest first, and the birefringence is their spread.", "Tensors have x along a and y in the plane of a and b, and a Born tensor is that of the atom at its site's listed position, with a row for each direction of the field.", "The structure's stability wasn't tested in HSE06.", "The remaining notes are on the crystal's structure and ground state.", "r²SCAN can choose the wrong magnetic order, or give one to a crystal that really has none."], "caution": "Some of these results are doubtful; see the notes after them.", "structure": {"cell": {"a": 5.248, "c": 5.636}, "sites": [["Ba", "1a", 0, 0, 0], ["Ru", "2d", "1/3", "2/3", 0.5], ["O", "6k", 0.385, 0, 0.3123]], "relaxed_in": "r²SCAN", "starting_structure": "a calculated one from the Open Quantum Materials Database"}, "values": {"electronic_permittivity": 6.19, "refractive_index": 2.49, "principal_refractive_indices": [1.844, 2.753, 2.753], "birefringence": 0.909, "reflectance_below_the_gap": 0.182, "electronic_polarisability_Å3_per_formula_unit": 20.3, "electronic_permittivity_tensor": [[7.58, 0, 0], [0, 7.58, 0], [0, 0, 3.4]], "born_charges_e": [{"site": "Ba", "mean": 2.99, "tensor": [[2.52, 0, 0], [0, 2.52, 0], [0, 0, 3.93]]}, {"site": "Ru", "mean": 6.27, "tensor": [[8.13, 0, 0], [0, 8.13, 0], [0, 0, 2.55]]}, {"site": "O", "mean": -2.59, "tensor": [[-1.39, 0, -0.56], [0, -4.87, 0], [-0.63, 0, -1.5]]}]}, "ground_state": {"method": "r²SCAN", "program": "dft", "energy_above_hull_meV_per_atom": 0, "magnetic_order": "antiferromagnetic"}, "notes_on_the_results": {"notes": ["Where the gap without exact exchange is narrow or closed, as it is here, HSE06's electronic permittivity can be far off.", "The remaining notes are on the crystal's structure and ground state.", "Without a U, the gap in r²SCAN of a compound with moments on an open d shell can be several times too narrow.", "The ground state leaves out spin–orbit coupling, which is strong on Ru, and can change or remove the moments, and with them the order and any gap."]}, "run_times": {"this_property": ["HSE06 single point (9 atoms, 60 k-points, spin-polarised): 74 s on 16 vCPUs (AMD EPYC).", "HSE06 DFPT permittivity and Born charges with their ground state (9 atoms, 60 k-points, spin-polarised): 9.3 min on 16 vCPUs (AMD EPYC).", "Together these used 2.8 vCPU-hours."]}}